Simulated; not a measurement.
{"formula": "ZnS", "space_group": "P3m1", "property": "effective masses", "method": {"name": "r²SCAN without spin–orbit coupling or phonons, as the bare bands' conductivity masses, averaged over each edge's carriers at 300 K", "program": "The DFT code and BoltzTraP2 26.3.1", "known_error": "Our tests don't cover masses that fail their checks, or that are from a gap under 0.1 eV."}, "notes": ["Carrier masses, by BoltzTraP2 on the DFT code's bands in r²SCAN without spin–orbit coupling, whose gap is 2.71 eV. They are averaged over the carriers in all of a band edge's valleys at 300 K, with one relaxation time. The figures in these notes are only a guide, and aren't given as values.", "The remaining notes are on the crystal's structure and ground state.", "The gap in r²SCAN is typically 20 to 30% too narrow, by our tests."], "caution": "Some of these results are doubtful; see the notes after them.", "structure": {"cell": {"a": 3.811, "c": 56.03}, "sites": [["Zn", "1a", 0, 0, 0], ["Zn", "1a", 0, 0, 0.1112], ["Zn", "1a", 0, 0, 0.2778], ["Zn", "1a", 0, 0, 0.4445], ["Zn", "1a", 0, 0, 0.6111], ["Zn", "1a", 0, 0, 0.7777], ["Zn", "1b", "1/3", "2/3", 0.0556], ["Zn", "1b", "1/3", "2/3", 0.2223], ["Zn", "1b", "1/3", "2/3", 0.3889], ["Zn", "1b", "1/3", "2/3", 0.5556], ["Zn", "1b", "1/3", "2/3", 0.7222], ["Zn", "1b", "1/3", "2/3", 0.8889], ["Zn", "1c", "2/3", "1/3", 0.1667], ["Zn", "1c", "2/3", "1/3", 0.3334], ["Zn", "1c", "2/3", "1/3", 0.5], ["Zn", "1c", "2/3", "1/3", 0.6667], ["Zn", "1c", "2/3", "1/3", 0.8333], ["Zn", "1c", "2/3", "1/3", 0.9445], ["S", "1a", 0, 0, 0.0416], ["S", "1a", 0, 0, 0.1529], ["S", "1a", 0, 0, 0.3195], ["S", "1a", 0, 0, 0.4861], ["S", "1a", 0, 0, 0.6528], ["S", "1a", 0, 0, 0.8194], ["S", "1b", "1/3", "2/3", 0.0973], ["S", "1b", "1/3", "2/3", 0.2639], ["S", "1b", "1/3", "2/3", 0.4306], ["S", "1b", "1/3", "2/3", 0.5972], ["S", "1b", "1/3", "2/3", 0.7638], ["S", "1b", "1/3", "2/3", 0.9306], ["S", "1c", "2/3", "1/3", 0.2084], ["S", "1c", "2/3", "1/3", 0.375], ["S", "1c", "2/3", "1/3", 0.5417], ["S", "1c", "2/3", "1/3", 0.7083], ["S", "1c", "2/3", "1/3", 0.8749], ["S", "1c", "2/3", "1/3", 0.9861]], "relaxed_in": "r²SCAN", "starting_structure": "a calculated one from the Materials Project"}, "values": {"electron_mass_mₑ": null, "hole_mass_mₑ": null}, "ground_state": {"method": "r²SCAN", "program": "dft", "energy_above_hull_meV_per_atom": 0, "magnetic_order": "none"}, "notes_on_the_results": {"notes": ["Electrons, whose edge lies at Γ: 0.21 mₑ in the ab plane and 0.25 along c, with a harmonic mean of 0.22. Their density-of-states mass, with all bands and valleys, is 0.20 mₑ. At the edge's own wavevector, the next band lies 0.22 eV higher. Among the states within 0.1 eV of the edge, that vertical distance falls to about 0.02 eV.", "Holes, whose edge lies at Γ: 1.06 mₑ in the ab plane and 2.31 along c, with a harmonic mean of 1.29. Their density-of-states mass, with all bands and valleys, is 2.01 mₑ. Two bands meet at the edge, to within 5 meV.", "These masses aren't settled, since they fail our usual checks: the holes' interpolated slopes are too far from the calculated ones."]}, "run_times": {"this_property": ["r²SCAN single point with band energies, 13 runs (36 atoms, 36 k-points): from 16 s (bands at 16 k-points) to 2.5 min (bands at 230 k-points) on 16 vCPUs (AMD EPYC), summing to 18 min.", "BoltzTraP2, band interpolation and Boltzmann transport (36 atoms, 26 bands, 143 irreducible k-points): 20 s on 4 vCPUs (Intel Xeon).", "Together these used 5.0 vCPU-hours."]}}